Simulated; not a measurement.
{"formula": "Cs3Li2UCl9", "space_group": "P-3m1", "property": "refractive index and optical absorption", "method": {"name": "r²SCAN+U by independent particles, moved to HSE06's gap, without excitons, local fields, phonons or spin–orbit coupling", "program": "dft", "known_error": "We have no test on magnets, and in our tests on 54 other crystals with direct gaps over 1.2 eV, it missed the refractive index measured below the gap by 3% on average."}, "notes": ["In a magnet one shift for all transitions is crude, and those within an ion's own shell, which colour many such crystals, are missing. With uranium, spin–orbit coupling could lower the edge by anything from almost nothing to about 1.2 eV, and no value from this spectrum is corrected for that. If p, d or f levels of uranium form a band edge, spin–orbit coupling mixes them, which can brighten a weak or forbidden transition, though not one that parity forbids. r²SCAN+U misplaces the f levels of uranium, so the transitions from or to them are unreliable.", "Spin–orbit coupling, which is left out, splits a partly filled f shell, and may change the gap and this spectrum markedly.", "The onsets share the error of HSE06's gap. We have no test on such magnets, and in our tests on four magnetic dioxides of actinides HSE06 missed the measured gap by 0.3 eV on average.", "The remaining notes are on the crystal's structure and ground state.", "The ground state's moments on uranium are the spins alone, without the orbital moments that spin–orbit coupling brings. The real moments on uranium, and their order, may be quite different, or they may vanish.", "In our tests on UO₂, CeO₂ and CeF₃, the gap in r²SCAN+U was about 1 to 3 eV too narrow (against the measured gaps in Chen and Kaltsoyannis, J. Phys. Chem. C 126, 11426, 2022; Lukens et al., Chemical Science, 2023; and Itoh et al., Journal of Luminescence, 2009).", "With spin–orbit coupling a gap in r²SCAN+U is usually too narrow, so it needn't be nearer the real one than the gap without.", "r²SCAN+U can choose the wrong magnetic order, or give one to a crystal that really has none."], "caution": "The crystal's structure or ground state is in some doubt; see the notes after the results.", "structure": {"cell": {"a": 7.442, "c": 9.404}, "sites": [["Cs", "1a", 0, 0, 0], ["Cs", "2d", "1/3", "2/3", 0.3034], ["Li", "2d", "1/3", "2/3", 0.9017], ["U", "1b", 0, 0, 0.5], ["Cl", "3e", 0.5, 0, 0], ["Cl", "6i", 0.1658, 0.8342, 0.6627]], "relaxed_in": "r²SCAN+U (U = 1 eV on uranium)", "starting_structure": "a calculated one from the Alexandria database"}, "values": {"refractive_index_at_long_wavelengths": 1.68, "electronic_permittivity": 2.81, "refractive_index_at_589_nm": 1.7, "birefringence_at_long_wavelengths": 0.002, "birefringence_at_589_nm": 0.002, "abbe_number": 41, "onset_of_direct_absorption_at_1_per_μm_eV": 4.44, "onset_above_band_gap_eV": 1.22, "onset_of_direct_absorption_at_10_per_μm_eV": 5.62, "direct_absorption_at_589_nm_per_μm": 0, "efficiency_of_an_ideal_solar_cell_0.5_μm_thick_by_direct_absorption_percent": 0.2}, "ground_state": {"method": "r²SCAN+U", "program": "dft", "energy_above_hull_meV_per_atom": 15, "magnetic_order": "ferromagnetic", "kind_of_order_is_decided_in_this_method": false}, "notes_on_the_results": {"notes": ["Every transition is moved up by 1.39 eV, which makes the least direct gap 3.30 eV, as in HSE06. The band gap in HSE06 is 3.22 eV, and without phonons nothing is absorbed between the two.", "The transition across r²SCAN+U's least direct gap, at M, is forbidden or nearly so: its Kane energy 2|p|²/m is under 0.01 eV. No transition at that point up to 3.0 eV higher has a mean Kane energy of 1 eV.", "Direct absorption that is under 1 per μm, but can still matter in a thick piece, begins at the least direct gap of 3.30 eV.", "The polarisations' onsets lie close together: their spread, from where one reaches 1 per μm to where all do, is 0.07 eV.", "Up to 10 eV, the mean ε₂, smoothed by 0.1 eV, has peaks of 1.2 at 5.8 eV, 0.98 at 6.9 eV and 2.7 at 8.1 eV.", "The remaining notes are on the crystal's structure and ground state.", "The magnetic order is undecided, since the lowest states are too close to rank with confidence. The spins lie 7.4 Å or more apart and hardly couple, so they would be paramagnetic at all but the lowest temperatures.", "The gap depends on the order: in r²SCAN+U and on the same k-points, another state, with opposed spins and no net moment, has a gap that is 0.07 eV wider."]}, "run_times": {"this_property": ["HSE06 single point with band energies, 2 runs (15 atoms, 18 k-points, bands at 2 k-points, spin-polarised): 2.3 to 3.0 min each on 16 vCPUs (Intel Xeon).", "PBEsol+U single point, 2 runs (15 atoms, 9 k-points, spin-polarised): 22 s each on 4 vCPUs (Intel Xeon).", "PBEsol+U search for the lowest filling of the orbitals (15 atoms, 9 k-points, spin-polarised, light settings): 50 s on 4 vCPUs (Intel Xeon).", "r²SCAN+U single point with independent-particle optics, 2 runs (15 atoms, 144 k-points, spin-polarised): 47 s (1 k-point for the optics, 41 empty bands) and 19 min (91 empty bands, k·p interpolation between the k-points) on 16 vCPUs (Intel Xeon).", "Together these used 6.7 vCPU-hours."]}}